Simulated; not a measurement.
{"formula": "Cs3Ca2H7", "space_group": "I4/mmm", "property": "refractive index and optical absorption", "method": {"name": "r²SCAN by independent particles, moved to HSE06's gap, without excitons, local fields, phonons or spin–orbit coupling", "program": "dft", "known_error": "In our tests on 54 crystals with direct gaps over 1.2 eV, it missed the refractive index measured below the gap by 3% on average, while Abbe numbers were about a quarter too high, and absorption near the edge was often only half the measured."}, "notes": ["Coordinates of k are in the reciprocal axes of the conventional cell.", "The remaining notes are on the crystal's structure and ground state.", "The gap in r²SCAN is typically 20 to 30% too narrow, by our tests."], "values": {"refractive_index_at_long_wavelengths": 1.73, "electronic_permittivity": 2.99, "refractive_index_at_589_nm": 1.78, "birefringence_at_long_wavelengths": 0.001, "birefringence_at_589_nm": 0.002, "abbe_number": 22, "onset_of_direct_absorption_at_1_per_μm_eV": 4.1, "onset_above_band_gap_eV": 0.0, "onset_of_direct_absorption_at_10_per_μm_eV": 4.75, "direct_absorption_at_589_nm_per_μm": 0, "efficiency_of_an_ideal_solar_cell_0.5_μm_thick_by_direct_absorption_percent": 0.0}, "structure": {"cell": {"a": 4.596, "c": 24.734}, "sites": [["Cs", "2a", 0, 0, 0], ["Cs", "4e", 0, 0, 0.186], ["Ca", "4e", 0, 0, 0.4066], ["H", "2b", 0, 0, 0.5], ["H", "4e", 0, 0, 0.314], ["H", "8g", 0, 0.5, 0.0937]], "relaxed_in": "r²SCAN", "starting_structure": "a calculated one, made by putting other elements into a structure from the Materials Project or the Crystallography Open Database and relaxing it with the learned potential PET-OMat"}, "ground_state": {"method": "r²SCAN", "program": "dft", "energy_above_hull_meV_per_atom": 2, "magnetic_order": "none"}, "notes_on_the_results": {"notes": ["Every transition is moved up by 0.64 eV, which makes the least direct gap 4.10 eV, as in HSE06. That is also its band gap.", "The transition across r²SCAN's least direct gap, at the zone-boundary point k = (0.5, 0, 0.5), is allowed: its Kane energy 2|p|²/m is 1.24 eV, as a mean over polarisations (1.6 across c and 0.43 along c).", "The polarisations' onsets lie close together: their spread, from where one reaches 1 per μm to where all do, is 0.07 eV.", "Up to 11 eV, the mean ε₂, smoothed by 0.1 eV, has peaks of 4.0 at 6.3 eV and 4.7 at 7.9 eV.", "The onsets share the error of HSE06's gap. In our tests on crystals other than halides to which it gave 4 to 6 eV, HSE06 missed 14 measured band gaps by 0.4 eV on average, nearly always too narrow, and 28 edges of absorption by as much, either way."]}, "run_times": {"this_property": ["HSE06 single point with band energies (12 atoms, 25 k-points, bands at 4 k-points): 11 s on 16 vCPUs (Intel Xeon).", "r²SCAN single point with independent-particle optics (12 atoms, 72 k-points, 87 bands, k·p interpolation between the k-points): 37 s on 4 vCPUs (Intel Xeon).", "r²SCAN single point with independent-particle optics (12 atoms, 72 k-points, 1 k-point for the optics, 33 empty bands): 7 s on 4 vCPUs (AMD EPYC).", "Together these used 5.9 vCPU-minutes."]}}